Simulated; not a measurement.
{"formula": "Ba2CoN2", "space_group": "I4/mmm", "property": "Bader charges", "method": {"name": "r²SCAN, with Bader's analysis of the density", "program": "our DFT code", "known_error": "In our tests on over 100 crystals, our DFT code's and VASP's mean charges of an element differed by 0.01 e in the median, and by about 0.3 e at most, in perchlorates, where our DFT code's match a calculation with all the electrons."}, "notes": ["A Bader charge is not an oxidation state: in a salt it's usually smaller, and in an alloy it also counts how the atoms share the space.", "Our own script averages the atoms' charges, and gives any maximum of the density on a bond between two like atoms of a non-metal or metalloid to those atoms.", "The remaining notes are on the crystal's structure and ground state.", "r²SCAN can choose the wrong magnetic order, or give one to a crystal that really has none."], "caution": "The crystal's structure or ground state is in some doubt; see the notes after the results.", "structure": {"cell": {"a": 4.113, "c": 13.012}, "sites": [["Ba", "4e", 0, 0, 0.3505], ["Co", "2a", 0, 0, 0], ["N", "4e", 0, 0, 0.1358]], "relaxed_in": "r²SCAN", "starting_structure": "a calculated one from the Materials Project"}, "values": {"mean_charges_e": {"Ba": 1.38, "Co": 0.43, "N": -1.59}, "mean_basin_volumes_Å3": {"Ba": 26.4, "Co": 20.5, "N": 18.4}}, "ground_state": {"method": "r²SCAN", "program": "our DFT code", "energy_above_hull_meV_per_atom": 24, "magnetic_order": "antiferromagnetic"}, "notes_on_the_results": {"notes": ["The remaining notes are on the crystal's structure and ground state.", "A non-collinear magnetic order, of which none was calculated, is likely to be lower.", "In its magnetic order, a distortion shifts atoms by up to 0.01 Å, which is averaged out in the structure that is given.", "Without a U, the gap in r²SCAN of a compound with moments on an open d shell can be several times too narrow."]}, "run_times": {"this_property": ["Our DFT code, r²SCAN single point with Bader charges (20 atoms, 108 k-points, spin-polarised): 46 s on 16 vCPUs (AMD EPYC)."]}}